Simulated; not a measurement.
{"material": "HfO2 with uncompensated vacancies on 3.12% of the O sites, as a (001) film at 0% biaxial strain", "series": ["HfO2 with n uncompensated anion vacancies, in a cell of 32 formula units, as a (001) film at 0% strain: the number n changes", "Fluorite oxides with 2 uncompensated anion vacancies, in a cell of 32 formula units, as a (001) film at 0% strain: the host changes", "HfO2 with 2 uncompensated anion vacancies, in a cell of 32 formula units, as a (001) film: the strain changes"], "method": "Plane-wave PAW DFT in our DFT code, with static nuclei, in a neutral periodic cell of 32 formula units, Hf32O62. Structures were searched with the learned potential PET-MAD, which also proposed the steps, and relaxed on r²SCAN+rVV10's forces at the k-point (¼, ¼, ¼). Values in r²SCAN, PBEsol and LDA are each relaxed again in that functional, on its own lattice, and HSE06's are single points on the r²SCAN+rVV10 structures. Energies, gaps and charges are taken on four k-points that include Γ, after a search for lower electronic states, which also tries spin in the main method, and in the others if the gap is narrow. A gap is between the last filled and the first empty level there, a defect's included. The smooth cutoff is centred at 570 eV, or 510 eV in HSE06. The film is a bulk cell with no surfaces, whose plane is held at this strain from the same composition's stress-free polar phase (positive is tensile). It can stretch and shear out of that plane. The polar phase's long axis is a, its polar and spacer layers alternate along b, and its polar axis is c. Space groups are those of the pure oxides. Each phase was tested for a plateau by relaxing its atoms further, towards 0.001 eV/Å, and then its cell if they moved, and any fall of over 0.5 meV per formula unit was kept. Coordinations are Hoppe's effective ones, with their weighted bond lengths. Uncompensated vacancies were put in one at a time, and r²SCAN+rVV10 tried each on every distinct site of each stress-free phase. The search for the tetragonal phase leans against forms in which Hf and Zr lose their eighth bond, and of two searches for a sevenfold phase, one that keeps it whole is preferred to one that half collapses. Each rival phase is clamped to the same plane, in the lowest of the orientations that fit it best. The polar phase has the film's named orientation, and is listed again in its own lowest one, which is the fair match for its rivals. Lattices are in the first one's axes. The orientations that are tried follow the pure phase's shape and symmetry, so with dopants or vacancies an untried one can lie lower. The other methods keep the main one's orientations, which needn't be their lowest, as the functionals differ in how far they favour a denser one. A phase that wasn't found may last in an orientation that fits less well. Two cells' levels are lined up by the mean electrostatic potential at their O atoms. There is no vibrational, surface or interface energy.", "known_errors": ["The checks against measurements give mean differences, for r²SCAN+rVV10 unless another method is named. Our marks were set beforehand. A value's is in brackets, and changes between compositions or stresses have to be within 50% of their size, with 80% going the right way.", "The polar phase's lattice constants, against measured ones of HfO2 with Ce, Y or Zr and of ZrO2: 0.6% off on 16 values (mark 1%). This met our marks.", "The HSE06 gap, against a film of Hf0.5Zr0.5O2: 6% too high on 1 value (mark 10%). This met our marks.", "The tetragonal phase's energy over the monoclinic's at 0 K, against the heats of that change in hot HfO2 and ZrO2: 28% too high on 2 values (mark 30%); the change is 98% off. This missed our marks.", "Whether the dopants with which one lab found a high remanent polarisation (Y, La, Sr, Ba, Nd, Sm and Er) favour polar over monoclinic HfO2, at 6.25%, more than those with a low one (Al, Ga, In, Mg, Co and Ni): 42 of 42 pairs go the right way. This met our marks. The order within either group wasn't tested.", "Which way HfO2's phases move with more Y, Sr, Ba, Mg or Ce, against experiment: 5 of 6 go the right way. This met our marks. The wrong one is Mg's.", "Other dopants weren't checked, nor the effects of vacancies or strain.", "VASP's r²SCAN+rVV10 differs by 6% on 23 energies (of 36 meV per formula unit on average).", "In undoped crystals, on 33 energies (of 47 meV per formula unit on average), the differences from the RPA are 6% for r²SCAN+rVV10, 33% for r²SCAN, 13% for PBEsol, 35% for LDA and 50% for HSE06.", "A doped cell's stress-free phases are searched twice, the second time harder. So a lower form may remain.", "Another quasi-random arrangement of the dopants changed 84 energies between phases by 24% on average, and 28 meV per formula unit at most."], "doubts": ["Some of these results are doubtful; see the notes after them."], "energy_over_the_polar_phase_meV_per_formula_unit": {"monoclinic (P2₁/c)": {"r²SCAN+rVV10": -30.2, "r²SCAN": -44.9, "PBEsol": -45.7, "LDA": -37.1, "HSE06": -49.7, "methods_agree_on_the_sign": "yes"}, "antipolar orthorhombic (Pbca)": {"r²SCAN+rVV10": -19.5, "r²SCAN": -15.9, "PBEsol": -17.8, "LDA": -20.1, "HSE06": -13.2, "methods_agree_on_the_sign": "yes"}, "tetragonal (P4₂/nmc)": {"r²SCAN+rVV10": 78.4, "r²SCAN": 66.6, "PBEsol": 62.2, "LDA": 71.1, "HSE06": 73.1, "methods_agree_on_the_sign": "yes"}, "non-polar orthorhombic (Pbcn)": {"r²SCAN+rVV10": 110.0, "r²SCAN": 68.8, "PBEsol": 105.3, "LDA": 160.4, "HSE06": 36.7, "methods_agree_on_the_sign": "yes"}, "best-oriented polar": {"r²SCAN+rVV10": 0.0, "r²SCAN": 0.0, "PBEsol": 0.0, "LDA": 0.0, "HSE06": 0.0, "methods_agree_on_the_sign": "too close to tell"}}, "lowest_of_these": {"r²SCAN+rVV10": "monoclinic", "r²SCAN": "monoclinic", "PBEsol": "monoclinic", "LDA": "monoclinic", "HSE06": "monoclinic"}, "changes": {"from": "HfO2 with uncompensated vacancies on 3.12% of the O sites, stress-free", "the monoclinic (P2₁/c) phase's energy over that of the polar phase in the film's named orientation, in meV per formula unit": {"r²SCAN+rVV10": 5.0, "r²SCAN": 7.8, "PBEsol": 5.6, "LDA": 4.4, "HSE06": 10.7, "methods_agree_on_the_sign": "yes"}, "the antipolar orthorhombic (Pbca) phase's energy over that of the polar phase in the film's named orientation, in meV per formula unit": {"r²SCAN+rVV10": 0.3, "r²SCAN": 0.5, "PBEsol": 0.2, "LDA": 0.1, "HSE06": 0.8, "methods_agree_on_the_sign": "too close to tell"}, "the tetragonal (P4₂/nmc) phase's energy over that of the polar phase in the film's named orientation, in meV per formula unit": {"r²SCAN+rVV10": 4.8, "r²SCAN": -8.5, "PBEsol": -7.2, "LDA": 9.2, "HSE06": 3.8, "methods_agree_on_the_sign": "no"}, "the non-polar orthorhombic (Pbcn) phase's energy over that of the polar phase in the film's named orientation, in meV per formula unit": {"r²SCAN+rVV10": 16.5, "r²SCAN": 18.1, "PBEsol": 14.9, "LDA": 13.5, "HSE06": 10.3, "methods_agree_on_the_sign": "yes"}, "the polar phase's gap, in eV": {"r²SCAN+rVV10": -0.01, "r²SCAN": 0.0, "PBEsol": 0.0, "LDA": 0.0, "HSE06": 0.0, "methods_agree_on_the_sign": "too close to tell"}, "the polar phase's last filled and first empty levels, in eV": {"HSE06": [0.0, 0.0]}}, "phases": {"polar orthorhombic (Pca2₁)": {"search": "PET-MAD relaxed 1 start, of which 1 kept this phase, and r²SCAN+rVV10 refined 2.", "r²SCAN+rVV10": {"a_b_c_A": [5.23, 5.015, 5.025], "volume_per_cation_site_A3": 32.95, "by_element": {"Hf": {"coordination": 6.6, "bond_A": 2.129, "bader_charge_e": 2.65}, "O": {"coordination": 3.4, "bond_A": 2.128, "bader_charge_e": -1.37}}, "mean_anion_shifts_from_fluorite_A": {"tetragonal_along_a": 0.36, "polar_along_c": 0.302, "antipolar_along_c": 0.3}, "mean_stress_in_the_plane_GPa": 0.0, "rms_shift_from_the_pure_phase_A": 0.04}, "r²SCAN": {"a_b_c_A": [5.245, 5.028, 5.042]}, "PBEsol": {"a_b_c_A": [5.227, 5.014, 5.023]}, "LDA": {"a_b_c_A": [5.182, 4.974, 4.976]}, "gap_eV": {"r²SCAN+rVV10": 1.59, "r²SCAN": 1.58, "PBEsol": 1.3, "LDA": 1.28, "HSE06": 2.17}, "lowest_sites_found": [{"what": "anion vacancy", "bonded_sites": ["Hf", "Hf", "Hf", "Hf"], "nearest_vacancy_A": 2.6}, {"what": "anion vacancy", "bonded_sites": ["Hf", "Hf", "Hf", "Hf"], "nearest_vacancy_A": 2.6}]}, "monoclinic (P2₁/c)": {"search": "PET-MAD relaxed 4 starts, of which 4 kept this phase, and r²SCAN+rVV10 refined 5.", "r²SCAN+rVV10": {"a_b_c_A": [5.23, 5.015, 5.231], "angles_deg": [98.7, 90.0, 90.0], "volume_per_cation_site_A3": 33.91, "by_element": {"Hf": {"coordination": 6.5, "bond_A": 2.124, "bader_charge_e": 2.64}, "O": {"coordination": 3.4, "bond_A": 2.124, "bader_charge_e": -1.36}}, "mean_stress_in_the_plane_GPa": -0.5}, "r²SCAN": {"a_b_c_A": [5.245, 5.028, 5.263], "angles_deg": [98.8, 90.0, 90.0]}, "PBEsol": {"a_b_c_A": [5.227, 5.014, 5.245], "angles_deg": [99.0, 90.0, 90.0]}, "LDA": {"a_b_c_A": [5.182, 4.974, 5.192], "angles_deg": [98.9, 90.0, 90.0]}, "gap_eV": {"r²SCAN+rVV10": 1.38, "r²SCAN": 1.37, "PBEsol": 0.97, "LDA": 0.88, "HSE06": 1.96}, "last_filled_and_first_empty_levels'_shifts_from_the_polar_phase_eV": {"HSE06": [0.35, 0.14]}, "lowest_sites_found": [{"what": "anion vacancy", "bonded_sites": ["Hf", "Hf", "Hf", "Hf"], "nearest_vacancy_A": 4.2}, {"what": "anion vacancy", "bonded_sites": ["Hf", "Hf", "Hf"], "nearest_vacancy_A": 4.2}]}, "antipolar orthorhombic (Pbca)": {"search": "PET-MAD relaxed 2 starts, of which 2 kept this phase, and r²SCAN+rVV10 refined 3.", "r²SCAN+rVV10": {"a_b_c_A": [5.23, 5.015, 4.99], "volume_per_cation_site_A3": 32.72, "by_element": {"Hf": {"coordination": 6.6, "bond_A": 2.13, "bader_charge_e": 2.65}, "O": {"coordination": 3.4, "bond_A": 2.128, "bader_charge_e": -1.37}}, "mean_stress_in_the_plane_GPa": -0.1}, "r²SCAN": {"a_b_c_A": [5.245, 5.028, 5.004]}, "PBEsol": {"a_b_c_A": [5.227, 5.014, 4.989]}, "LDA": {"a_b_c_A": [5.182, 4.974, 4.947]}, "gap_eV": {"r²SCAN+rVV10": 1.67, "r²SCAN": 1.64, "PBEsol": 1.37, "LDA": 1.33, "HSE06": 2.25}, "last_filled_and_first_empty_levels'_shifts_from_the_polar_phase_eV": {"HSE06": [-0.02, 0.06]}, "lowest_sites_found": [{"what": "anion vacancy", "bonded_sites": ["Hf", "Hf", "Hf", "Hf"], "nearest_vacancy_A": 2.6}, {"what": "anion vacancy", "bonded_sites": ["Hf", "Hf", "Hf", "Hf"], "nearest_vacancy_A": 2.6}]}, "tetragonal (P4₂/nmc)": {"search": "PET-MAD relaxed 1 start, of which 1 kept this phase, and r²SCAN+rVV10 refined 2.", "r²SCAN+rVV10": {"a_b_c_A": [5.23, 5.015, 5.037], "angles_deg": [89.8, 90.0, 90.0], "volume_per_cation_site_A3": 33.03, "by_element": {"Hf": {"coordination": 6.2, "bond_A": 2.131, "bader_charge_e": 2.66}, "O": {"coordination": 3.2, "bond_A": 2.131, "bader_charge_e": -1.37}}, "mean_stress_in_the_plane_GPa": 0.9, "rms_shift_from_the_pure_phase_A": 0.07, "share_of_Hf_and_Zr_with_eight_bonds_of_those_that_vacancies_allow": 1}, "r²SCAN": {"a_b_c_A": [5.245, 5.028, 5.084], "angles_deg": [85.6, 90.0, 90.0]}, "PBEsol": {"a_b_c_A": [5.227, 5.014, 5.074], "angles_deg": [85.3, 90.1, 90.0]}, "LDA": {"a_b_c_A": [5.182, 4.974, 4.988], "angles_deg": [89.9, 90.0, 90.0]}, "gap_eV": {"r²SCAN+rVV10": 1.62, "r²SCAN": 1.35, "PBEsol": 0.97, "LDA": 1.19, "HSE06": 2.22}, "last_filled_and_first_empty_levels'_shifts_from_the_polar_phase_eV": {"HSE06": [0.27, 0.31]}, "lowest_sites_found": [{"what": "anion vacancy", "bonded_sites": ["Hf", "Hf", "Hf", "Hf"], "nearest_vacancy_A": 2.6}, {"what": "anion vacancy", "bonded_sites": ["Hf", "Hf", "Hf", "Hf"], "nearest_vacancy_A": 2.6}]}, "non-polar orthorhombic (Pbcn)": {"search": "PET-MAD relaxed 3 starts, of which 1 kept this phase, and r²SCAN+rVV10 refined 2.", "r²SCAN+rVV10": {"a_b_c_A": [5.23, 5.015, 5.585], "volume_per_cation_site_A3": 36.62, "by_element": {"Hf": {"coordination": 5.7, "bond_A": 2.09, "bader_charge_e": 2.66}, "O": {"coordination": 2.9, "bond_A": 2.09, "bader_charge_e": -1.37}}, "mean_stress_in_the_plane_GPa": 5.0}, "r²SCAN": {"a_b_c_A": [5.245, 5.028, 5.615]}, "PBEsol": {"a_b_c_A": [5.227, 5.014, 5.59]}, "LDA": {"a_b_c_A": [5.182, 4.974, 5.517]}, "gap_eV": {"r²SCAN+rVV10": 1.42, "r²SCAN": 1.41, "PBEsol": 1.1, "LDA": 1.06, "HSE06": 1.96}, "last_filled_and_first_empty_levels'_shifts_from_the_polar_phase_eV": {"HSE06": [0.16, -0.05]}, "lowest_sites_found": [{"what": "anion vacancy", "bonded_sites": ["Hf", "Hf", "Hf"], "nearest_vacancy_A": 2.9}, {"what": "anion vacancy", "bonded_sites": ["Hf", "Hf", "Hf"], "nearest_vacancy_A": 2.9}]}, "best-oriented polar": {"search": "PET-MAD relaxed 2 starts, of which 2 kept this phase, and r²SCAN+rVV10 refined 3.", "r²SCAN+rVV10": {"a_b_c_A": [5.23, 5.015, 5.025], "volume_per_cation_site_A3": 32.95, "by_element": {"Hf": {"coordination": 6.6, "bond_A": 2.129, "bader_charge_e": 2.65}, "O": {"coordination": 3.4, "bond_A": 2.128, "bader_charge_e": -1.37}}, "mean_stress_in_the_plane_GPa": 0.0}, "r²SCAN": {"a_b_c_A": [5.245, 5.028, 5.042]}, "PBEsol": {"a_b_c_A": [5.227, 5.014, 5.023]}, "LDA": {"a_b_c_A": [5.182, 4.974, 4.976]}, "gap_eV": {"r²SCAN+rVV10": 1.59, "r²SCAN": 1.58, "PBEsol": 1.3, "LDA": 1.28, "HSE06": 2.17}, "last_filled_and_first_empty_levels'_shifts_from_the_polar_phase_eV": {"HSE06": [0.0, 0.0]}}}, "r²SCAN+rVV10_structure_of_the_polar_phase": {"cell_A": [[10.46, 0.0, 0.0], [0.0, 10.03, 0.0], [-0.013, 0.001, 10.05]], "fractional_positions": {"Hf": "0.0188 0.0087 0.0015; 0.0172 0.0095 0.4984; 0.9810 0.2435 0.2518; 0.9833 0.2407 0.7505; 0.0168 0.5088 0.9993; 0.0164 0.5096 0.5012; 0.9836 0.7416 0.2501; 0.9840 0.7420 0.7510; 0.2345 0.0094 0.2455; 0.2330 0.0081 0.7502; 0.2667 0.2383 0.0030; 0.2678 0.2406 0.4970; 0.2340 0.5077 0.2500; 0.2336 0.5073 0.7507; 0.2668 0.7403 0.9986; 0.2660 0.7417 0.5005; 0.5139 0.0103 0.0021; 0.5165 0.0089 0.4988; 0.4851 0.2399 0.2460; 0.4832 0.2414 0.7508; 0.5163 0.5088 0.9996; 0.5157 0.5082 0.5000; 0.4834 0.7411 0.2501; 0.4841 0.7413 0.7500; 0.7337 0.0090 0.2508; 0.7332 0.0090 0.7510; 0.7668 0.2413 0.9995; 0.7653 0.2410 0.5008; 0.7327 0.5101 0.2503; 0.7340 0.5089 0.7504; 0.7664 0.7418 0.9997; 0.7662 0.7412 0.5009", "O": "0.1189 0.1460 0.3677; 0.1322 0.1466 0.6245; 0.1178 0.1478 0.8818; 0.0670 0.4082 0.1798; 0.1840 0.4111 0.4328; 0.0647 0.4118 0.6836; 0.1851 0.4121 0.9342; 0.1325 0.6460 0.1258; 0.1174 0.6449 0.3748; 0.1325 0.6457 0.6256; 0.1175 0.6447 0.8750; 0.0654 0.9145 0.1840; 0.1844 0.9124 0.4356; 0.0645 0.9132 0.6830; 0.1828 0.9080 0.9283; 0.3697 0.1037 0.3680; 0.3821 0.1038 0.6247; 0.3672 0.1019 0.8813; 0.3130 0.3325 0.1856; 0.4341 0.3379 0.4335; 0.3149 0.3373 0.6823; 0.4343 0.3377 0.9337; 0.3815 0.6031 0.1253; 0.3670 0.6047 0.3747; 0.3825 0.6045 0.6252; 0.3680 0.6041 0.8748; 0.3172 0.8411 0.1782; 0.4344 0.8381 0.4327; 0.3152 0.8389 0.6832; 0.4352 0.8380 0.9326; 0.6328 0.1455 0.1254; 0.6182 0.1459 0.3755; 0.6319 0.1455 0.6258; 0.6168 0.1457 0.8758; 0.5640 0.4135 0.1827; 0.6848 0.4122 0.4332; 0.5649 0.4109 0.6833; 0.6843 0.4116 0.9328; 0.6317 0.6476 0.1252; 0.6171 0.6459 0.3755; 0.6326 0.6447 0.6253; 0.6179 0.6457 0.8750; 0.5623 0.9148 0.1857; 0.6848 0.9116 0.4325; 0.5655 0.9112 0.6817; 0.6843 0.9131 0.9349; 0.8870 0.1076 0.1251; 0.8672 0.1047 0.3755; 0.8822 0.1042 0.6251; 0.8677 0.1045 0.8753; 0.8135 0.3396 0.1828; 0.9345 0.3386 0.4341; 0.8153 0.3381 0.6833; 0.9334 0.3394 0.9317; 0.8826 0.6046 0.1256; 0.8675 0.6052 0.3754; 0.8827 0.6050 0.6256; 0.8675 0.6046 0.8751; 0.8151 0.8394 0.1829; 0.9345 0.8389 0.4330; 0.8148 0.8382 0.6842; 0.9353 0.8373 0.9345"}}, "notes_on_the_results": {"doubts": ["Of the Hf and Zr that could have eight bonds in the tetragonal cell, fewer keep them in r²SCAN (0%) and PBEsol (0%) than in r²SCAN+rVV10 (100%). So that cell has distorted there, and part of the difference between the functionals is one of structure."]}, "run_times": ["one phase's search with PET-MAD, and its r²SCAN+rVV10 relaxations in our DFT code, 5 runs (96 atoms): 79 to 106 s each on 4 vCPUs (AMD EPYC).", "r²SCAN+rVV10 single points in our DFT code with a vacancy on each distinct site, and relaxations with steps from PET-MAD, 10 runs (94 to 95 atoms): 185 to 2,842 s each on 4 vCPUs (AMD EPYC).", "tighter r²SCAN+rVV10 relaxations of the phases in our DFT code, 7 runs (94 atoms): 65 to 198 s each on 8 vCPUs (AMD EPYC, Intel Xeon).", "one phase's r²SCAN+rVV10 relaxations in our DFT code as a clamped film, with starts and steps from PET-MAD, 6 runs (94 atoms): 407 to 1,405 s each on 8 vCPUs (AMD EPYC, Intel Xeon).", "r²SCAN+rVV10 single points in our DFT code, with a search for lower electronic states and Bader charges (94 atoms): 6,146 s on 8 vCPUs (Intel Xeon).", "the phases, bands and saddle relaxed again in r²SCAN, in our DFT code, with steps from PET-MAD (94 atoms): 13,691 s on 8 vCPUs (AMD EPYC).", "tighter r²SCAN relaxations of the phases in our DFT code (94 atoms): 696 s on 8 vCPUs (Intel Xeon).", "r²SCAN single points in our DFT code, with a search for lower electronic states (94 atoms): 1,067 s on 8 vCPUs (AMD EPYC).", "the phases, bands and saddle relaxed again in PBEsol, in our DFT code, with steps from PET-MAD (94 atoms): 9,481 s on 8 vCPUs (Intel Xeon).", "tighter PBEsol relaxations of the phases in our DFT code (94 atoms): 249 s on 8 vCPUs (Intel Xeon).", "PBEsol single points in our DFT code, with a search for lower electronic states (94 atoms): 230 s on 8 vCPUs (AMD EPYC).", "the phases, bands and saddle relaxed again in LDA, in our DFT code, with steps from PET-MAD (94 atoms): 3,878 s on 8 vCPUs (Intel Xeon).", "tighter LDA relaxations of the phases in our DFT code (94 atoms): 201 s on 8 vCPUs (AMD EPYC).", "LDA single points in our DFT code, with a search for lower electronic states (94 atoms): 267 s on 8 vCPUs (Intel Xeon).", "HSE06 single points in our DFT code, with a search for lower electronic states (94 atoms): 18,695 s on 16 vCPUs (Intel Xeon)."]}